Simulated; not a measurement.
{"formula": "CsCrP2Se4S3", "space_group": "C2", "property": "band gap", "method": {"name": "HSE06, without phonons or spin–orbit coupling", "program": "dft", "known_error": "In our tests on 44 magnetic insulators of 3d metals, HSE06 missed the measured gap, mostly an edge of absorption, by 0.7 eV on average, and was usually too wide."}, "notes": ["Whether the gap is direct is judged in the zone of the magnetic cell, which is twice as large as the crystal's primitive cell and folds its bands.", "HSE06 can open a false gap in a magnetic chalcogenide, pnictide or intermetallic compound of V, Cr, Fe, Co or Ni that is really a metal, or make a real gap far too wide: in one of our tests three times the measured one.", "Excitations within a partly filled d shell can absorb light far below this gap.", "The remaining notes are on the crystal's structure and ground state.", "r²SCAN+rVV10 can choose the wrong magnetic order, or give one to a crystal that really has none."], "structure": {"cell": {"a": 8.895, "b": 9.803, "c": 6.797, "beta": 99.5}, "sites": [["Cs", "2a", 0, 0, 0], ["Cr", "2b", 0, 0.5731, 0.5], ["P", "4c", 0.1963, 0.2328, 0.5746], ["Se", "4c", 0.1529, 0.6028, 0.2187], ["Se", "4c", 0.1859, 0.7492, 0.6819], ["S", "2b", 0, 0.1036, 0.5], ["S", "4c", 0.1431, 0.4032, 0.7144]], "relaxed_in": "r²SCAN+rVV10", "starting_structure": "a calculated one from the Open Quantum Materials Database"}, "values": {"band_gap_eV": 2.67, "gap_type": "indirect", "least_direct_gap_eV": 2.75}, "ground_state": {"method": "r²SCAN+rVV10", "program": "dft", "energy_above_hull_meV_per_atom": 0, "band_gap_eV": 1.89, "magnetic_order": "antiferromagnetic"}, "run_times": {"this_property": ["HSE06 single point with band energies (22 atoms, 16 k-points, bands at 5 k-points, spin-polarised): 97 s on 16 vCPUs (Intel Xeon)."]}}